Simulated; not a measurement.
{"formula": "C14H8Cl2F4Hg2O2", "space_group": "Cc", "property": "electric field gradients and quadrupole couplings", "method": {"name": "r²SCAN+rVV10", "program": "dft", "known_error": "These runs use's own PAW data, which differ from the ground state's."}, "notes": ["The gradients are for atoms at rest. Vzz is the tensor's principal value of largest size. A coupling is the size of eQVzz/h, for the isotope's tabulated quadrupole moment Q (Stone, IAEA, INDC(NDS)-0833, 2021). A site's number counts its element's sites in the structure's order.", "Spin–orbit coupling is left out, which can move the gradients at and beside Hg. In our tests it moved some heavy elements' by next to nothing, and Bi's in Bi₂Se₃ by over half.", "Our tests had no ²H. Where water or a CH₃, NH₃ or NH₄ group turns, a measured coupling is an average, and can be far smaller.", "The remaining notes are on the crystal's structure and ground state.", "In a crystal of molecules, the gap in r²SCAN+rVV10 was typically 35 to 45% narrower than by G₀W₀ in our tests."], "caution": "Some of these results are doubtful; see the notes after them.", "values": {"sites": {"Hg1": {"Vzz_1e21_V_per_m2": -73.5, "asymmetry": 0.16, "Vzz_axis": "towards a neighbouring C", "isotope": "201Hg", "quadrupole_coupling_size_MHz": 688, "highest_NQR_line_MHz": 345}, "Hg2": {"Vzz_1e21_V_per_m2": -76.7, "asymmetry": 0.12, "Vzz_axis": "towards a neighbouring C", "isotope": "201Hg", "quadrupole_coupling_size_MHz": 718, "highest_NQR_line_MHz": 360}, "H1": {"Vzz_1e21_V_per_m2": 2.7, "asymmetry": 0.1, "isotope": "2H", "quadrupole_coupling_size_MHz": 0.186, "highest_NQR_line_MHz": 0.144}, "H2": {"Vzz_1e21_V_per_m2": 2.7, "asymmetry": 0.09, "isotope": "2H", "quadrupole_coupling_size_MHz": 0.187, "highest_NQR_line_MHz": 0.144}, "H3": {"Vzz_1e21_V_per_m2": 2.67, "asymmetry": 0.11, "isotope": "2H", "quadrupole_coupling_size_MHz": 0.185, "highest_NQR_line_MHz": 0.143}, "H4": {"Vzz_1e21_V_per_m2": 2.7, "asymmetry": 0.05, "isotope": "2H", "quadrupole_coupling_size_MHz": 0.187, "highest_NQR_line_MHz": 0.142}, "H5": {"Vzz_1e21_V_per_m2": 2.77, "asymmetry": 0.05, "isotope": "2H", "quadrupole_coupling_size_MHz": 0.192, "highest_NQR_line_MHz": 0.146}, "H6": {"Vzz_1e21_V_per_m2": 2.78, "asymmetry": 0.06, "isotope": "2H", "quadrupole_coupling_size_MHz": 0.192, "highest_NQR_line_MHz": 0.147}, "H7": {"Vzz_1e21_V_per_m2": 2.8, "asymmetry": 0.06, "isotope": "2H", "quadrupole_coupling_size_MHz": 0.193, "highest_NQR_line_MHz": 0.148}, "H8": {"Vzz_1e21_V_per_m2": 2.76, "asymmetry": 0.06, "isotope": "2H", "quadrupole_coupling_size_MHz": 0.191, "highest_NQR_line_MHz": 0.146}, "C1": {"Vzz_1e21_V_per_m2": 4.11, "asymmetry": 0.76}, "C2": {"Vzz_1e21_V_per_m2": 3.97, "asymmetry": 0.7}, "C3": {"Vzz_1e21_V_per_m2": 1.67, "asymmetry": 0.71}, "C4": {"Vzz_1e21_V_per_m2": 3.99, "asymmetry": 0.65}, "C5": {"Vzz_1e21_V_per_m2": 1.54, "asymmetry": 0.82}, "C6": {"Vzz_1e21_V_per_m2": 3.77, "asymmetry": 0.83}, "C7": {"Vzz_1e21_V_per_m2": 4.98, "asymmetry": 0.02}, "C8": {"Vzz_1e21_V_per_m2": -3.59, "asymmetry": 0.96}, "C9": {"Vzz_1e21_V_per_m2": 2.33, "asymmetry": 0.72}, "C10": {"Vzz_1e21_V_per_m2": 3.62, "asymmetry": 0.11}, "C11": {"Vzz_1e21_V_per_m2": 3.44, "asymmetry": 0.13}, "C12": {"Vzz_1e21_V_per_m2": 3.27, "asymmetry": 0.1}, "C13": {"Vzz_1e21_V_per_m2": 3.45, "asymmetry": 0.02}, "C14": {"Vzz_1e21_V_per_m2": 3.54, "asymmetry": 0.14}, "O1": {"Vzz_1e21_V_per_m2": -14.8, "asymmetry": 0.01, "isotope": "17O", "quadrupole_coupling_size_MHz": 9.16, "highest_NQR_line_MHz": 2.75}, "O2": {"Vzz_1e21_V_per_m2": 15.3, "asymmetry": 0.37, "isotope": "17O", "quadrupole_coupling_size_MHz": 9.49, "highest_NQR_line_MHz": 2.78}, "Cl1": {"Vzz_1e21_V_per_m2": 18.2, "asymmetry": 0.09, "isotope": "35Cl", "quadrupole_coupling_size_MHz": 35.9, "highest_NQR_line_MHz": 18.0}, "Cl2": {"Vzz_1e21_V_per_m2": 17.2, "asymmetry": 0.11, "isotope": "35Cl", "quadrupole_coupling_size_MHz": 34.0, "highest_NQR_line_MHz": 17.0}, "F1": {"Vzz_1e21_V_per_m2": 28.5, "asymmetry": 0.15}, "F2": {"Vzz_1e21_V_per_m2": 28.4, "asymmetry": 0.15}, "F3": {"Vzz_1e21_V_per_m2": 27.9, "asymmetry": 0.15}, "F4": {"Vzz_1e21_V_per_m2": 27.4, "asymmetry": 0.14}}}, "structure": {"cell": {"a": 16.199, "b": 15.596, "c": 6.619, "beta": 109.9}, "sites": [["Hg", "4a", 0, 0.0777, 0], ["Hg", "4a", 0.1241, 0.1515, 0.5459], ["H", "4a", 0.1655, 0.4251, 0.9078], ["H", "4a", 0.2584, 0.4936, 0.0219], ["H", "4a", 0.2619, 0.4088, 0.8431], ["H", "4a", 0.2721, 0.1214, 0.147], ["H", "4a", 0.318, 0.3484, 0.5337], ["H", "4a", 0.3326, 0.0327, 0.4769], ["H", "4a", 0.3763, 0.2606, 0.8618], ["H", "4a", 0.3851, 0.103, 0.835], ["C", "4a", 0.0115, 0.26, 0.9108], ["C", "4a", 0.0237, 0.3474, 0.9409], ["C", "4a", 0.039, 0.2025, 0.0791], ["C", "4a", 0.0666, 0.378, 0.1463], ["C", "4a", 0.0825, 0.2332, 0.2867], ["C", "4a", 0.0956, 0.3207, 0.3165], ["C", "4a", 0.2367, 0.429, 0.9684], ["C", "4a", 0.2562, 0.291, 0.1203], ["C", "4a", 0.2927, 0.2402, 0.3201], ["C", "4a", 0.2963, 0.151, 0.3043], ["C", "4a", 0.3218, 0.2794, 0.5216], ["C", "4a", 0.3298, 0.1019, 0.4893], ["C", "4a", 0.3543, 0.23, 0.706], ["C", "4a", 0.3588, 0.1412, 0.6904], ["O", "4a", 0.2167, 0.2612, 0.9443], ["O", "4a", 0.272, 0.3754, 0.155], ["Cl", "4a", 0.1579, 0.0444, 0.8101], ["Cl", "4a", 0.439, 0.4412, 0.8976], ["F", "4a", -0.0056, 0.4016, 0.7764], ["F", "4a", 0.0792, 0.462, 0.178], ["F", "4a", 0.1363, 0.3537, 0.5123], ["F", "4a", 0.4702, 0.2676, 0.2084]], "relaxed_in": "r²SCAN+rVV10", "starting_structure": "a measured one from the Crystallography Open Database"}, "ground_state": {"method": "r²SCAN+rVV10", "program": "dft", "energy_above_hull_meV_per_atom": 326, "magnetic_order": "none"}, "notes_on_the_results": {"notes": ["We haven't compared a gradient at Hg1 and Hg2 with measurement, so the known error doesn't cover it.", "Where the asymmetry is near 1, Vzz's sign and axis say little."]}, "run_times": {"this_property": ["r²SCAN+rVV10 single point with electric field gradients (64 atoms, 75 k-points): 3.4 min on 4 vCPUs (Intel Xeon)."]}}